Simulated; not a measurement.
{"formula": "Cs2NaCeBr6", "space_group": "Fm-3m", "property": "Bader charges", "method": {"name": "r²SCAN+U (U = 1 eV on Ce), with Bader's analysis of the density", "program": "our DFT code", "known_error": "In our tests on over 100 crystals, our DFT code's and VASP's mean charges of an element differed by 0.01 e in the median, and by about 0.3 e at most, in perchlorates, where our DFT code's match a calculation with all the electrons."}, "notes": ["A Bader charge is not an oxidation state: in a salt it's usually smaller, and in an alloy it also counts how the atoms share the space.", "Our own script averages the atoms' charges, and gives any maximum of the density on a bond between two like atoms of a non-metal or metalloid to those atoms.", "The remaining notes are on the crystal's structure and ground state.", "In our tests on UO₂, CeO₂ and CeF₃, the gap in r²SCAN+U was about 1 to 3 eV too narrow (against the measured gaps in Chen and Kaltsoyannis, J. Phys. Chem. C 126, 11426, 2022; Lukens et al., Chemical Science, 2023; and Itoh et al., Journal of Luminescence, 2009).", "r²SCAN+U can choose the wrong magnetic order, or give one to a crystal that really has none."], "caution": "The crystal's structure or ground state is in some doubt; see the notes after the results.", "values": {"mean_charges_e": {"Cs": 0.89, "Na": 0.87, "Ce": 1.98, "Br": -0.77}, "mean_basin_volumes_Å3": {"Cs": 43.5, "Na": 9.2, "Ce": 20.4, "Br": 44.1}}, "structure": {"cell": {"a": 11.548}, "sites": [["Cs", "8c", 0.25, 0.25, 0.25], ["Na", "4a", 0, 0, 0], ["Ce", "4b", 0.5, 0.5, 0.5], ["Br", "24e", 0.2496, 0, 0]], "relaxed_in": "r²SCAN+U (U = 1 eV on Ce)", "starting_structure": "a calculated one from the Alexandria database"}, "ground_state": {"method": "r²SCAN+U", "program": "our DFT code", "energy_above_hull_meV_per_atom": 2, "magnetic_order": "ferromagnetic", "kind_of_order_is_decided_in_this_method": false}, "notes_on_the_results": {"notes": ["The remaining notes are on the crystal's structure and ground state.", "The magnetic order is undecided, since the lowest states are too close to rank with confidence. The spins lie 8.2 Å or more apart and hardly couple, so they would be paramagnetic at all but the lowest temperatures."]}, "run_times": {"this_property": ["Our DFT code, r²SCAN+U single point with Bader charges (10 atoms, 128 k-points, spin-polarised): 50 s on 4 vCPUs (Intel Xeon)."]}}